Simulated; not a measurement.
{"formula": "SrAuF6", "space_group": "P-1", "property": "orbital make-up of the electronic states", "method": {"name": "r²SCAN, with Löwdin's projections of the states", "program": "our DFT code", "known_error": "In our tests on 61 crystals, our DFT code and VASP agreed within 0.05 eV on a centre and 1 point on a share nine times in ten, but another choice of orbitals often changes a share by 10 to 60% of itself, and typically moves a centre by 0.1 eV, or by 0.3 for an early metal's d and 0.7 for a metal's p."}, "notes": ["Our DFT code projects the states on free atoms' orbitals, made orthogonal by Löwdin's method, and our own script averages over energy, so counts and shares are approximate.", "A shell's centre is the mean energy of the middle 80% of its filled states, over all its element's atoms, and its marks are the means around their 10% and 90% points. Its count includes its share of the bonds, so a formally empty shell has one too.", "What a shell has below the lowest energy that is counted, as in the 2s bands of N, O and F, is left out, so its count can be short.", "Energies are from the valence-band top, and states are counted down to −12 eV. A shell may have gaps between its marks, so its centre is a mean and needn't be a level. Weight in a distant band can pull a mark far out, and the centre too.", "The shares of the highest filled and the lowest empty state are means over any states that are degenerate with them. Those within 0.3 eV can differ, since a flatter band nearby can outweigh that state.", "The rest of the states lies in shells that aren't named, such as most elements' outer s, or in no orbital, as between the atoms. Most metals' empty p shells aren't projected on, so their neighbours' counts and shares take in part of that weight.", "The empty d shell of Sr is projected on for the shares, and not for the counts.", "The d shell of Sr is wide enough to take in part of the neighbours' states, so its weight in the filled states can be too high.", "These states are calculated without spin–orbit coupling, which would split Au 5d.", "The remaining notes are on the crystal's structure and ground state.", "r²SCAN can choose the wrong magnetic order, or give one to a crystal that really has none."], "caution": "The crystal's structure or ground state is in some doubt; see the notes after the results.", "values": {"filled_shells": {"Au 5d": {"electrons_per_atom": 8.3, "centre_eV": -4.76, "lower_mark_eV": -7.2, "upper_mark_eV": -1.3}, "F 2p": {"electrons_per_atom": 5.6, "centre_eV": -3.26, "lower_mark_eV": -6.0, "upper_mark_eV": -1.7}}, "shares_within_0.3_eV_of_the_valence_band_top_percent": {"F 2p": 58, "Au 5d": 38, "Sr 4d": 1, "the rest": 3}, "shares_within_0.3_eV_of_the_conduction_band_bottom_percent": {"F 2p": 51, "Au 5d": 44, "Sr 4d": 1, "the rest": 4}, "shares_of_the_highest_filled_state_percent": {"F 2p": 59, "Au 5d": 37, "Sr 4d": 1, "the rest": 3}, "shares_of_the_lowest_empty_state_percent": {"F 2p": 52, "Au 5d": 44, "Sr 4d": 1, "the rest": 3}}, "structure": {"cell": {"a": 4.472, "b": 4.907, "c": 6.113, "alpha": 99.79, "beta": 126.64, "gamma": 83.08}, "sites": [["Sr", "1a", 0, 0, 0], ["Au", "1g", 0, 0.5, 0.5], ["F", "2i", 0.1182, 0.5643, 0.2559], ["F", "2i", 0.2822, 0.1548, 0.5415], ["F", "2i", 0.4178, 0.7561, 0.8646]], "relaxed_in": "r²SCAN", "starting_structure": "a calculated one from the Open Quantum Materials Database"}, "ground_state": {"method": "r²SCAN", "program": "our DFT code", "energy_above_hull_meV_per_atom": 26, "magnetic_order": "antiferromagnetic"}, "notes_on_the_results": {"notes": ["The remaining notes are on the crystal's structure and ground state.", "The crystal's relaxation moved far from the starting structure.", "Without a U, the gap in r²SCAN of a compound with moments on an open d shell can be several times too narrow."]}, "run_times": {"this_property": ["Our DFT code, r²SCAN single point with density of states, 2 runs (16 atoms, 90 k-points, 936-point k-mesh for the density of states, spin-polarised): 47 to 49 s each on 16 vCPUs (AMD EPYC).", "Of these, the runs added for the analysis of the shells (methods run: r²SCAN) used 13 vCPU-minutes.", "Of these, the runs added for the analysis of the band edges (methods run: r²SCAN) used 13 vCPU-minutes.", "A calculation may also rest on runs that weren't added for it."]}}